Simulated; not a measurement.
{"formula": "Ba2LaTaO6", "space_group": "C2/m", "property": "point defect", "of": {"defect": "Cr on Ta's site"}, "method": {"name": "r²SCAN supercell at one k-point, searched from several starting structures in PBEsol, relaxed in VASP, given its energies by single points in our DFT code, corrected for its size, and set against HSE06's band edges", "program": "VASP 6.6.1 for the supercells' structures, with our DFT code for their energies, our DFT code for the band edges and the permittivity, and pydefect 0.10.1 for the correction", "known_error": "Twenty-nine levels of Ti to Cu, nearly all in tetrahedral semiconductors, were 0.2 eV from measured ones on average, but both in gaps of over 3.5 eV were 0.8 too high; formation energies were 0.5 eV off for Schottky and Frenkel pairs, nearly all in halides, and a like calculation of neutral oxygen vacancies was 0.8 eV off. All those tests but the oxygen vacancies' had VASP's energies for the supercells, and not our DFT code's. The cells weren't relaxed again in our DFT code, which would usually change the energies only slightly. A capture's relaxation and emission peak are more sensitive to that."}, "notes": ["Charges from +1 to −3 were calculated, in a supercell of 60 atoms whose images lie 10.5 Å apart. There, at one mean-value k-point, away from Γ, VASP relaxed 26 defect structures with PBEsol, and then, with r²SCAN, the best at each charge that the defect held. A relaxation stops, often at its first step in the second functional, once it is predicted to gain under 4 meV more in the first or 8 meV in the second, and that gain is counted. One that runs out of steps may have up to 50 meV left. The size correction (after Kumagai and Oba) uses a static permittivity of 30 to 48 by axis.", "Only the nearest neighbours are listed, so longer bonds may be left out. In such a compound of Ta, HSE06's gap may be too wide as well as too narrow, and the levels' depths err with it. The edges' error also passes into the formation energies of charged states, and of those with a shallow or localised carrier.", "The remaining notes are on the crystal's structure and ground state.", "In a wide-gap oxide of Ti, V, Nb, Ta, Mo or W, the gap in r²SCAN is typically 0 to 15% below the measured edge of absorption, by our tests."], "caution": "Some of these results are doubtful; see the notes after them.", "values": {"host_band_gap_eV": 5.1, "stable_charges": [1, 0, -1, -2], "transition_levels": [{"charges": "+1/0", "above_valence_band_eV": 1.49, "below_conduction_band_eV": 3.61}, {"charges": "0/-1", "above_valence_band_eV": 2.01, "below_conduction_band_eV": 3.08}, {"charges": "-1/-2", "above_valence_band_eV": 2.67, "below_conduction_band_eV": 2.42}], "formation_energy_with_fermi_level_at_valence_band_top_eV": {"+1": 0.15, "0": 1.65, "-1": 3.66, "-2": 6.33}, "formation_energy_with_fermi_level_in_mid_gap_eV": 1.11, "growth_for_these_energies": {"favours_the_defect": "most", "chemical_potentials_from_elements_at_0_K_eV": {"Cr": -6.56, "Ta": -10.58}, "in_equilibrium_with": ["solid Ba₃Cr₂O₈ from the Materials Project", "solid BaLa₂O₄ from the Materials Project"]}, "unpaired_electrons": {"+1": 0, "0": 1, "-1": 2, "-2": 3}, "capture_of_a_carrier": {"charge_before": -2, "captures": "hole", "zero_phonon_line_eV": 2.67, "relaxation_energy_eV": 0.88, "mean_phonon_energy_meV": 68, "huang_rhys_factor": 13.0, "classical_barrier_to_nonradiative_capture_eV": 0.91, "emission_peak_if_radiative_eV": 1.79, "emission_width_at_300_K_eV": 0.62}}, "structure": {"cell": {"a": 10.533, "b": 6.094, "c": 6.169, "beta": 125.14}, "sites": [["Ba", "4i", 0.2479, 0, 0.7412], ["La", "2a", 0, 0, 0], ["Ta", "2d", 0, 0.5, 0.5], ["O", "4i", 0.2738, 0, 0.2023], ["O", "8j", 0.0394, 0.269, 0.3145]], "relaxed_in": "r²SCAN", "starting_structure": "a calculated one from the Materials Project"}, "ground_state": {"method": "r²SCAN", "program": "our DFT code", "energy_above_hull_meV_per_atom": 0, "magnetic_order": "none"}, "notes_on_the_results": {"notes": ["Aligned by the mean electrostatic potential, HSE06's valence-band top lies 0.72 eV below r²SCAN's, and its conduction-band bottom 0.24 eV above r²SCAN's, whose gap is 4.14 eV with the supercell's settings. These values leave out spin–orbit coupling, which hardly changes the ground state's gap. Unless it is said below, a deep level stays put while those edges move, so its depth changes by that edge's shift.", "The formation energies and levels are from single points in our DFT code with r²SCAN, at the same k-point, on the structures that VASP relaxed: the perfect cell's and the defect's at charges of +1, 0, −1, −2 and −3. The elements' energies are our DFT code's too, as the chemical potentials are. The structures, the spins, the orbitals that decide which states count and the relaxation that follows a capture are VASP's. So are r²SCAN's own gap and band edges above, and the energy by which the perfect crystal traps a carrier, which therefore compares only roughly with the energies here.", "At a charge of +1, it has 6 O at 1.84 to 1.88 Å, where Ta had 6 O at 2.00 Å. At a charge of 0, with one unpaired electron and 83% of the atoms' spin on one Cr, it has 6 O at 1.81 to 1.96 Å, where Ta had 6 O at 2.00 Å. At a charge of −1, with two unpaired electrons and 93% of the atoms' spin on one Cr, it has 6 O at 1.93 to 2.01 Å, where Ta had 6 O at 2.00 Å. At a charge of −2, with three unpaired electrons and 97% of the atoms' spin on one Cr, it has 6 O at 2.03 Å, where Ta had 6 O at 2.00 Å.", "At a charge of −2 the defect can capture a hole from the valence-band top, which frees 2.67 eV. The atoms then move, by 1.9 amu^½ Å in mass-weighted distance, and give 0.88 eV to phonons, so the emission peaks at 1.79 eV. Of that relaxation, 0.41 eV is the correction for the cell's size, mostly for the ions' polarisation beyond it. The motion and its forces are only those within the cell. By the forces that set off that motion, the phonons' mean energy is 68 meV, and so the Huang–Rhys factor is 13. That makes the band 0.58 eV wide at half its height in the cold, and 0.62 eV at 300 K. The two states' parabolas cross 0.91 eV up, which is the classical barrier to capture without light. Any error in HSE06's gap passes into these energies. Stiff modes rule the phonons' mean energy, so the Huang–Rhys factor is a lower bound. This isn't the light of a transition within Cr's own d or f shells, which wasn't calculated. The hole is taken from its band's edge, though by this method it first traps itself in this crystal, by 0.68 eV, which would lower the zero-phonon line by as much. In our tests in GaN, this method's emission peaks were 0.15 to 0.9 eV too low.", "At a charge of −1 at least one starting structure didn't settle, or rearranged the whole cell, and is left out. Where Cr has a partly filled d or f shell, its levels are less sure, since r²SCAN misplaces such a shell.", "With the Fermi level at the valence-band top, the formation energy is 13.99 eV at a charge of −3. By these runs that charge is never stable, and in a larger cell the defect may not keep it.", "O₂ is taken as no richer than at 1000 K and 1 bar, and all else is at 0 K. With the Fermi level less than 1.93 eV below the conduction-band bottom its energy is below zero, so it would form until it had pushed the Fermi level back."]}, "run_times": {"this_property": ["Our DFT code, r²SCAN single point (10 atoms, 60 k-points): 7 s on 4 vCPUs (AMD EPYC).", "Our DFT code, HSE06 single point with band energies (10 atoms, 3×3×3 k-mesh, bands at 8 k-points): 31 s on 16 vCPUs (AMD EPYC).", "Our DFT code, r²SCAN single point with band energies (10 atoms, 5×5×5 k-mesh, bands at 4 k-points): 15 s on 4 vCPUs (Intel Xeon).", "Our DFT code, r²SCAN DFPT Γ-point phonons, permittivity and Born charges with their ground state (10 atoms, 60 k-points, further k-points of its own for the field's response): 18 s on 16 vCPUs (AMD EPYC).", "pydefect, finite-size charge corrections, 27 runs: 2 to 3 s each on 4 vCPUs, summing to 66 s.", "Our DFT code, r²SCAN single point, 6 runs (60 atoms, 1 k-point): from 31 s (charged cell) to 72 s (spin-polarised, charged cell) on 4 vCPUs (Intel Xeon), summing to 5.0 min.", "Its runs, timed or not, include those on the perfect crystal, and any on an element, but not those behind its hull of competing phases."]}}